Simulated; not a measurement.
{"formula": "Sr3La3Sn4", "space_group": "Amm2", "property": "orbital make-up of the electronic states", "method": {"name": "r²SCAN, with Löwdin's projections of the states", "program": "our DFT code", "known_error": "In our tests on 61 crystals, our DFT code and VASP agreed within 0.05 eV on a centre and 1 point on a share nine times in ten, but another choice of orbitals often changes a share by 10 to 60% of itself, and typically moves a centre by 0.1 eV, or by 0.3 for an early metal's d and 0.7 for a metal's p."}, "notes": ["Our DFT code projects the states on free atoms' orbitals, made orthogonal by Löwdin's method, and our own script averages over energy, so counts and shares are approximate.", "The values leave out spin–orbit coupling.", "The remaining notes are on the crystal's structure and ground state.", "r²SCAN can give a metal moments that are too large, or that the real one lacks, and can choose the wrong order."], "caution": "The crystal's structure or ground state is in some doubt; see the notes after the results.", "values": {"filled_shells": null, "shares_at_the_fermi_level_percent": null}, "structure": {"cell": {"a": 4.801, "b": 12.004, "c": 12.173}, "sites": [["Sr", "2a", 0, 0, 0], ["Sr", "4e", 0.5, 0.2482, 0.0766], ["La", "2a", 0, 0, 0.6572], ["La", "4d", 0, 0.1724, 0.3289], ["Sn", "2b", 0.5, 0, 0.2145], ["Sn", "2b", 0.5, 0, 0.452], ["Sn", "4e", 0.5, 0.1228, 0.8221]], "relaxed_in": "r²SCAN", "starting_structure": "a calculated one from the Alexandria database"}, "ground_state": {"method": "r²SCAN", "program": "our DFT code", "energy_above_hull_meV_per_atom": 60, "magnetic_order": "ferromagnetic", "kind_of_order_is_decided_in_this_method": false}, "notes_on_the_results": {"notes": ["A run for this analysis departs from the ground state's: a moment differs by 0.87 μB. So one of the two isn't converged, or they are in different states. For that reason its figures, which follow, don't count as the crystal's values. Filled states per atom, of the shells that this analysis covers, with their centre, and in brackets their mean energies around the 10% and the 90% mark: La 5d, 2.2 electrons at −1.31 eV (−5.01 to −0.16); La 4f, 0.1 electrons at −0.94 eV (−3.27 to −0.16); Sn 5s, 1.5 electrons at −6.98 eV (−8.10 to −5.14); Sn 5p, 3.3 electrons at −1.62 eV (−3.30 to −0.57). Energies are from the Fermi level, and states are counted down to −12 eV, or −17 for La 5d, Sn 5s and Sn 5p. A shell may have gaps between its marks, and a little weight in a distant band can pull either one far out. The d shell of La is wide enough to take in part of its neighbours' states, so its count can be too high. The f shell of La is empty in the free atom, so what is counted in it is mixed in from other states, and depends much on the projection.", "A run for this analysis departs from the ground state's: a moment differs by 0.87 μB. So one of the two isn't converged, or they are in different states. For that reason its figures, which follow, don't count as the crystal's values. States at the Fermi level, per eV and per atom of each element: Sr 4d 0.212, La 5d 0.392, La 4f 0.026, Sn 5s 0.001 and Sn 5p 0.078. So the states there are 24% Sr 4d, 44% La 5d, 3% La 4f, 12% Sn 5p and 16% in other orbitals. The d shells of Sr and La are wide enough to take in part of their neighbours' states, so their shares can be too high. All the states, of both spins, per eV and atom: 0.264 at the Fermi level. Below it they average 0.811 over 0.3 eV and 0.851 over 1.5 eV, and above it 0.402 and 0.829. Averaged over about 0.1 eV, the curve that gives those means has 0.616 at its own Fermi level, so the figures at the Fermi level depend much on how the states are smeared and sampled. Within 1.5 eV of the Fermi level, and averaged over about 0.1 eV, that density is highest (1.34) at +1.25 eV. It is lowest (0.34) at +0.30 eV.", "The remaining notes are on the crystal's structure and ground state.", "The magnetic order is undecided, since the lowest states are too close to rank with confidence.", "In its magnetic order, a distortion shifts atoms by up to 0.05 Å, which is averaged out in the structure that is given."]}, "run_times": {"this_property": ["Our DFT code, r²SCAN single point with density of states, 6 runs (10 atoms, 896-point k-mesh for the density of states, spin-polarised): from 8.7 min to 18 min (both of those: 539 k-points) on 16 vCPUs, summing to 77 min.", "Of these, the runs added for the analysis of the shells (methods run: r²SCAN) used 10 vCPU-hours.", "Of these, the runs added for the analysis of the Fermi level (methods run: r²SCAN) used 10 vCPU-hours.", "A calculation may also rest on runs that weren't added for it."]}}